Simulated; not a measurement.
{"formula": "CuFeS2", "space_group": "I-42d", "property": "phonon spectrum", "method": {"name": "harmonic phonons by finite displacements in r²SCAN", "program": "The DFT code for the forces and phonopy 4.13 for the interpolation, with our own scripts for the force constants and sums", "known_error": "In our tests of r²SCAN on magnetic insulators, mostly with a U, the highest optical frequency at Γ, without any longitudinal shift, was typically 1% from the measured one and at worst 35% (17 crystals), and the entropy, which lacks the spins' part, up to 22% too low (4)."}, "notes": ["The force constants are from frozen waves at 4 distinct wavevectors, on a superlattice that is at least 10 Å across.", "The LO–TO splitting is from Born charges and ε∞ found by perturbation theory with PBEsol+U, on the crystal as relaxed in PBEsol+U, with a U of 3.5 eV on Fe, so the longitudinal modes and the highest frequency are less sure than the rest.", "The optical frequencies at Γ are without the shift of the longitudinal modes.", "The sums over the modes are given whether or not the crystal survives to each temperature, and leave out anharmonicity, thermal expansion and the spins' part.", "An instability between the calculated wavevectors could be missed, as could a weak one to a uniform strain.", "The Debye temperature is that of a Debye spectrum with the same mean frequency, and can lie far from the usual one, which rests on the sound waves.", "The dispersion's lines are in the reciprocal axes of the conventional cell, and run from Γ up to the wave that doubles the primitive cell. A point with * is interpolated, which is least sure for the lowest branches, and can make a real mode imaginary. At ζ = 0 the longitudinal modes have their shift for that direction.", "Wavevectors q are in the reciprocal axes of the conventional cell.", "The remaining notes are on the crystal's structure and ground state.", "r²SCAN's large moments can open a gap in a chalcogenide or pnictide of Fe, Co or Ni that is really a metal, as FeSe is, though a real gap may also be over twice as wide.", "r²SCAN can choose the wrong magnetic order, or give one to a crystal that really has none."], "structure": {"cell": {"a": 5.262, "c": 10.398}, "sites": [["Cu", "4a", 0, 0, 0], ["Fe", "4b", 0, 0, 0.5], ["S", "8d", 0.2548, 0.25, 0.125]], "relaxed_in": "r²SCAN", "starting_structure": "a measured one from the Crystallography Open Database"}, "values": {"has_imaginary_modes": false, "highest_frequency_cm-1": 380, "optical_frequencies_at_gamma_cm-1": [83, 83, 98, 100, 111, 111, 182, 182, 196, 266, 269, 269, 291, 301, 323, 323, 337, 343, 350, 350, 361], "highest_longitudinal_frequency_at_gamma_cm-1": 380, "frequencies_at_zone_boundary_cm-1": {"q = (1/2, 1/2, 0)": [64, 64, 71, 71, 80, 80, 104, 104, 161, 161, 179, 179, 265, 265, 273, 273, 309, 309, 338, 338, 353, 353, 357, 357], "q = (1/2, 0, 1/2)": [66, 70, 79, 84, 87, 96, 108, 110, 143, 160, 179, 183, 260, 271, 275, 276, 294, 310, 331, 342, 349, 358, 360, 362], "q = (0, 0, 1)": [68, 68, 75, 75, 94, 94, 102, 102, 147, 147, 186, 186, 267, 267, 272, 272, 319, 319, 327, 327, 351, 351, 366, 366]}, "dispersion_cm-1": {"(ζ, 0, 0)": {"ζ = 0": [0, 0, 0, 83, 84, 98, 99, 111, 111, 182, 182, 196, 266, 269, 270, 291, 301, 323, 331, 337, 343, 350, 361, 362], "ζ = 1/4*": [42, 45, 76, 82, 84, 96, 98, 110, 111, 178, 179, 192, 262, 268, 272, 287, 297, 316, 335, 340, 342, 355, 359, 362], "ζ = 1/2*": [67, 72, 75, 80, 95, 100, 105, 109, 138, 166, 172, 187, 260, 270, 274, 279, 292, 311, 331, 345, 347, 358, 361, 362], "ζ = 3/4*": [67, 73, 75, 85, 89, 97, 102, 106, 151, 153, 180, 186, 263, 270, 273, 274, 300, 315, 327, 340, 350, 356, 362, 363], "ζ = 1": [68, 68, 75, 75, 94, 94, 102, 102, 147, 147, 186, 186, 267, 267, 272, 272, 319, 319, 327, 327, 351, 351, 366, 366]}, "(ζ, ζ, 0)": {"ζ = 0": [0, 0, 0, 83, 84, 98, 99, 111, 111, 182, 182, 196, 266, 269, 270, 291, 301, 323, 331, 337, 343, 350, 361, 362], "ζ = 1/8*": [25, 33, 58, 82, 85, 98, 98, 109, 112, 179, 181, 194, 264, 269, 271, 289, 299, 319, 333, 339, 342, 354, 358, 364], "ζ = 1/4*": [46, 61, 76, 81, 94, 97, 97, 111, 112, 173, 178, 189, 262, 269, 270, 284, 299, 315, 337, 337, 345, 355, 358, 363], "ζ = 3/8*": [60, 68, 76, 76, 82, 88, 97, 109, 143, 168, 177, 184, 262, 268, 270, 278, 303, 313, 336, 339, 349, 354, 359, 359], "ζ = 1/2": [64, 64, 71, 71, 80, 80, 104, 104, 161, 161, 179, 179, 265, 265, 273, 273, 309, 309, 338, 338, 353, 353, 357, 357]}, "(0, 0, ζ)": {"ζ = 0": [0, 0, 0, 83, 83, 98, 99, 111, 111, 182, 182, 196, 269, 269, 269, 291, 301, 323, 323, 337, 343, 350, 350, 380], "ζ = 1/4*": [22, 22, 40, 83, 83, 98, 99, 110, 110, 183, 183, 193, 268, 269, 269, 290, 303, 324, 324, 331, 349, 350, 350, 379], "ζ = 1/2*": [43, 43, 75, 81, 81, 97, 101, 107, 107, 184, 184, 184, 267, 268, 268, 285, 308, 325, 325, 325, 351, 351, 355, 376], "ζ = 3/4*": [59, 59, 78, 78, 91, 95, 104, 104, 120, 169, 186, 186, 267, 267, 268, 278, 314, 322, 326, 326, 351, 351, 361, 371], "ζ = 1": [68, 68, 75, 75, 94, 94, 102, 102, 147, 147, 186, 186, 267, 267, 272, 272, 319, 319, 327, 327, 351, 351, 366, 366]}}, "density_of_states": {"bin_width_cm-1": 20, "percent_of_modes": [0, 1, 2, 11, 12, 8, 1, 2, 7, 5, 0, 0, 0, 15, 4, 5, 7, 15, 4]}, "mean_frequency_cm-1": 214, "mean_frequency_by_element_cm-1": {"Cu": 124, "Fe": 196, "S": 267}, "debye_temperature_of_the_mean_frequency_K": 410, "widest_gap_cm-1": 64, "branch_groups": [{"branches": 12, "range_cm-1": [0, 196], "kinetic_energy_percent": {"Cu": 44, "Fe": 34, "S": 22}}, {"branches": 12, "range_cm-1": [260, 380], "kinetic_energy_percent": {"S": 78, "Fe": 16}}], "zero_point_energy_meV_per_atom": 39.7, "vibrational_free_energy_meV_per_atom": {"50 K": 39, "100 K": 36, "200 K": 19, "298 K": -7, "600 K": -128, "1000 K": -348}, "vibrational_entropy_J_per_K_mol_atoms": {"50 K": 3.3, "100 K": 9.8, "200 K": 21.3, "298 K": 29.8, "600 K": 46.3, "1000 K": 58.8}, "isochoric_heat_capacity_J_per_K_mol_atoms": {"50 K": 6.2, "100 K": 12.9, "200 K": 20.0, "298 K": 22.4, "600 K": 24.3, "1000 K": 24.7}, "isochoric_specific_heat_at_298_K_J_per_g_K": 0.489, "mean_on_site_force_constant_N_per_m": {"Cu": 75, "Fe": 166, "S": 152}, "rms_displacement_along_one_axis_at_298_K_Å": {"Cu": 0.122, "Fe": 0.099, "S": 0.1}, "rms_displacement_along_one_axis_at_0_K_Å": {"Cu": 0.052, "Fe": 0.047, "S": 0.051}, "rms_displacement_by_axis_at_298_K_Å": {"Cu": {"c": 0.122, "perpendicular to c": 0.122}, "Fe": {"c": 0.099, "perpendicular to c": 0.099}, "S": {"c": 0.101, "perpendicular to c": 0.099}}}, "measured": ["The measured heat capacity is 23.95 J/(K·mol of atoms), at 298 K (assessed by Robie and Hemingway, U.S. Geological Survey Bulletin 2131, 1995).", "The measured standard entropy is 31.23 J/(K·mol of atoms), at 298 K (assessed by Robie and Hemingway, U.S. Geological Survey Bulletin 2131, 1995).", "A measured heat capacity is at constant pressure, and so tends to lie above one at constant volume. It also includes any share of the spins and of the conduction electrons.", "A measured entropy includes any share of the spins and of the conduction electrons, and what expansion adds, which a value at a fixed volume leaves out.", "Measured: Debye temperature 319 K (tetragonal chalcopyrite, ceramic, 300 K, from elastic constants, derived from ultrasonic sound velocities).", "Measured: Debye temperature 294 K (chalcopyrite).", "Measured: heat capacity 100 J/(mol K), or 25.1 J/(K·mol of atoms) (chalcopyrite, 292 to 323 K).", "Measured: heat capacity 100 J/(mol K), or 25.1 J/(K·mol of atoms) (copper pyrites, 303 K).", "Measured: heat capacity 99.2 J/(mol K), or 24.8 J/(K·mol of atoms) (chalcopyrite, 321 K).", "Measured: standard entropy 124.98 J/(mol K) (298 K).", "Measured: standard entropy 29.87 cal/(mol K) (298 K).", "Measured: standard entropy 124.9 J/(mol K) (298.15 K, evaluated compilation)."], "ground_state": {"method": "r²SCAN", "program": "dft", "energy_above_hull_meV_per_atom": 0, "magnetic_order": "antiferromagnetic"}, "notes_on_the_results": {"notes": ["The zone's boundary is listed only where a wave doubles the cell. The softest mode there has 69% of its kinetic energy on Cu and 24% on S. Cu moves furthest.", "The forces are those of its calculated antiferromagnetic order at 0 K."]}, "run_times": {"this_property": ["r²SCAN single point, 32 runs (spin-polarised): from 17 s (8 atoms, 8×8×8 k-mesh) to 1.7 min (16 atoms, 256 k-points) on 16 vCPUs (AMD EPYC), summing to 36 min.", "PBEsol+U single point, 2 runs (8 atoms, spin-polarised): 15 s (75 k-points) and 35 s (256 k-points) on 4 vCPUs (Intel Xeon 6975P-C).", "PBEsol+U relaxation (8 atoms, 128 k-points, spin-polarised, 5 steps): 20 s on 4 vCPUs (AMD EPYC 9R45).", "PBEsol+U relaxation (8 atoms, 245 k-points, spin-polarised, 2 steps): 10 s on 16 vCPUs (AMD EPYC).", "PBEsol+U single point with band energies, 3 runs (8 atoms, 245 k-points, spin-polarised): from 15 s (bands at 30 k-points) to 44 s (bands at 249 k-points) on 4 vCPUs (AMD EPYC), summing to 80 s.", "PBEsol+U DFPT permittivity and Born charges with their ground state (8 atoms, 245 k-points, 384-point k-mesh for the field's response in a reduced basis, 2,240-point k-mesh for the sum of the electric susceptibility, spin-polarised): 5.5 min on 16 vCPUs (Intel Xeon).", "phonopy, phonon spectrum and thermal properties from given force constants (8 atoms): 2 s on 4 vCPUs (Intel Xeon).", "phonopy, phonon density of states from given force constants (8 atoms): 1 s on 4 vCPUs (Intel Xeon).", "phonopy, phonon dispersion from given force constants (8 atoms): 1 s on 4 vCPUs (Intel Xeon).", "Together these used 11 vCPU-hours."]}}